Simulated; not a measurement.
{"formula": "La2Rh2Au", "space_group": "Cmmm", "property": "phonon-limited electrical resistivity", "method": {"name": "Harmonic phonons and their coupling to the electrons by linear response in PBEsol, with spin–orbit coupling, and then the Boltzmann equation, whose result our own script scales to the converged plasma energy", "program": "dft", "known_error": "In our tests on 16 heavy metals it gave 0.6 to 1.3 times the measured resistivities, and typically 0.85 times."}, "notes": ["The mesh of phonons stands for a supercell 12 Å wide. The electrons' smearing of 0.4 eV, with which the phonons were calculated, can hide a weak charge-density wave. For the sums over the Fermi surface, the phonons and their coupling were interpolated onto a much denser mesh.", "The resistivity that is given without an axis is the inverse of the conductivity's mean over directions, the mean free path is a mean too, and the plasma energy a root mean square.", "In our tests on 19 superconductors, which were without spin–orbit coupling, λ in PBEsol missed the value inferred from experiment by a factor of 1.4 on average.", "It's in PBEsol since we don't run r²SCAN's linear response with spin–orbit coupling."], "caution": "Some of these results are doubtful; see the notes after them.", "structure": {"cell": {"a": 3.987, "b": 14.949, "c": 3.896}, "sites": [["La", "4i", 0, 0.137, 0], ["Rh", "4j", 0, 0.3177, 0.5], ["Au", "2c", 0.5, 0, 0.5]], "relaxed_in": "r²SCAN", "starting_structure": "a calculated one from the Alexandria database"}, "values": {"resistivity_300K_microohm_cm": 63, "resistivity_by_axis_300K_microohm_cm": {"a": 46, "b": 94, "c": 64}, "resistivity_rise_300K_percent_per_K": 0.34, "resistivity_77K_microohm_cm": 14, "resistivity_of_8nm_wire_along_best_of_three_axes_300K_microohm_cm": 57, "current_weighted_mean_free_path_300K_nm": 4.0, "drude_lifetime_300K_fs": 6.9, "electronic_thermal_conductivity_by_wiedemann_franz_300K_W_per_m_K": 12, "plasma_energy_eV": 3.4, "plasma_energy_by_axis_eV": {"a": 3.9, "b": 2.8, "c": 3.3}, "root_mean_square_fermi_speed_1e6_m_per_s": 0.36, "states_of_both_spins_at_fermi_level_per_eV_per_atom": 0.73, "electron_phonon_coupling_lambda": 0.77, "transport_electron_phonon_coupling": 0.66, "phonon_energy_below_which_half_of_the_transport_coupling_lies_meV": 8.4, "phonon_energy_below_which_half_of_the_resistivity_at_77K_lies_meV": 7.7}, "ground_state": {"method": "r²SCAN", "program": "dft", "energy_above_hull_meV_per_atom": 8, "magnetic_order": "none"}, "notes_on_the_results": {"notes": ["The values aren't for the structure given, but for the one to which it relaxes again in PBEsol without spin–orbit coupling, where its volume is 4.6% smaller.", "The density of states is averaged over much less than 0.1 eV, and a mean over that range differs from it.", "In μΩ cm, the resistivity is 1207 times the transport coupling, λ_tr, over the square of the plasma energy in eV, times 0.99 for how fully 300 K excites the phonons, and times 0.90 for the rest: the current favours the states that scatter least, and the bands change within kT of the Fermi level. The rise with temperature and the value at 77 K are by Ziman's formula, which at 77 K lay 10 to 80% above the full Boltzmann equation in our tests.", "The wire is a square one along a, the best of three directions at right angles, whose walls scatter every electron diffusely. Wires in other directions may differ: in our two tests on cubic metals, they gave up to 7% more in NiAl, and about twice as much in ReO₃.", "The mean free path isn't scaled to the converged plasma energy, and its convergence with the mesh for the Fermi surface wasn't checked. With an eighth of the points on the mesh for the Fermi surface, the resistivity comes out 1% higher, and changes by up to 2% along single directions, and the wire's differs by under 1%. The full mesh's density of states is within 3% of the converged one. The phonons' own mesh wasn't refined. The phonons were calculated directly at none of the wavevectors that would double the primitive cell, so an instability there could be missed."]}, "run_times": {"this_property": ["PBEsol single point, 2 runs (5 atoms): 9 s (72 k-points) and 29 s (800 k-points) on 4 vCPUs (Intel Xeon).", "PBEsol relaxation (5 atoms, 336 k-points, 8 steps): 27 s on 4 vCPUs (Intel Xeon).", "PBEsol+SOC DFPT electron–phonon coupling with its ground state, Boltzmann resistivity and Eliashberg equations (5 atoms, 405 k-points, 15-point q-mesh, 7,680-point fine k- and q-mesh): 1.7 h on 60 vCPUs (Intel Xeon).", "Together these used 103 vCPU-hours."]}}